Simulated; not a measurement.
{"material": "amorphous Ni₆₄B₂₅Cu₁₁", "family": "amorphous metals", "design": {"base": "Ni", "second": "B", "second_percent": 25, "third": "Cu", "third_percent": 11, "fourth": null, "fourth_percent": 0}, "nominal_atomic_percent": {"B": 25.0, "Cu": 11.0, "Ni": 64.0}, "method": "One cell of this glass, which learned potentials quenched from the melt and DFT then relaxed. One cell's values scatter about the glass's. So fast a quench leaves more disorder than a real glass has, and the composition may really crystallise or unmix. VASP then calculated the cells in r²SCAN at one k-point, without spin. A cell counts as relaxed if no force is over 0.15 eV/Å. For the moduli, our DFT code relaxed the atoms of this cell further, to a tolerance of 0.01 eV/Å, in r²SCAN at one k-point, at VASP's volume and with spin treated as in VASP. No atom moved by more than 0.02 Å. Our DFT code then relaxed the atoms again under each of six strains, at ±1%. A cell gives no moduli if an atom then moves by over 0.15 Å. One k-point is coarse for a metal, so a finer mesh could move the moduli either way. The moduli are Voigt's averages, an upper bound. Neighbours are counted within the mean of their solid-angle shells (but within 0.4 Å of the sum of their covalent radii for a pair of B or P with B, Si, P or Ge), and their means are over the atoms. The mean bond length averages each kind of bond's median. The formation energy is from the elements' crystals and molecules, whose runs had their own cutoff and k-meshes, with no correction.", "check_against_measurements": {"summary": "Against measurements on amorphous metals, this method's mean error, and its root-mean-square error in a change, were: density 3% high and 9% (31 cases); Young's modulus 9% low and 17% (58 cases, and 2 with no value). Over amorphous materials of all sorts, they were 1% high and 2% for 50 bond lengths, and 1% high and 13% for 53 coordination numbers. No formation energy or thermal conductivity was compared. Magnetisations were compared almost only for alloys rich in Fe, Co and Ni. The spins start parallel, so a dilute alloy can keep a moment here and really be no ferromagnet, as Co₄₅Y₅₅ did, with 0.12 T. Moduli for which DFT relaxed the atoms under strain, as here, weren't compared with measurements. In those that were, a learned potential proposed how the atoms shift, which relaxes them less fully, and so gives stiffer values. So this record's method is probably further below measured moduli, on average, than that comparison shows.", "properties": {"density": {"bar": "missed, with an error in a change of 9%, against a bar of 5.5% and 80% for predicting no change", "least_change_taken_as_resolved": "10%"}, "Young's modulus": {"bar": "unchecked", "least_change_taken_as_resolved": "22%"}}}, "atoms_in_the_cell": {"B": 25, "Cu": 11, "Ni": 64}, "density_g_per_cm3": 8.244, "youngs_modulus_gpa": 143.677, "mean_coordination": 11.7, "mean_bond_length_angstrom": 2.371, "formation_energy_ev_per_atom": -0.09, "bulk_modulus_gpa": 218.122, "shear_modulus_gpa": 51.674, "failures": [], "structure_from_the_learned_potential": {"cubic_cell_side_angstrom": 9.857, "positions_angstrom": {"B": [[9.47, 7.917, 9.757], [4.657, 6.007, 0.127], [4.117, 3.046, 7.039], [1.413, 1.565, 4.808], [7.647, 6.001, 0.669], [0.498, 3.999, 1.483], [6.673, 6.195, 7.696], [5.068, 7.828, 2.483], [1.688, 5.113, 8.482], [7.207, 6.212, 4.478], [1.424, 2.138, 7.986], [8.49, 1.535, 0.306], [6.39, 1.124, 2.52], [0.193, 7.312, 6.786], [8.725, 8.833, 3.316], [3.701, 9.296, 6.106], [3.67, 2.428, 0.26], [4.14, 9.619, 1.767], [9.318, 1.112, 5.31], [5.853, 9.148, 9.227], [3.987, 6.607, 6.941], [1.031, 4.493, 5.444], [2.241, 6.724, 3.58], [8.602, 4.369, 8.598], [6.383, 1.079, 5.79]], "Cu": [[2.221, 0.563, 2.247], [6.381, 3.516, 1.882], [2.214, 8.995, 9.183], [4.969, 6.21, 3.889], [8.294, 2.663, 3.05], [7.035, 8.362, 7.477], [9.671, 2.901, 6.808], [1.634, 7.415, 1.12], [8.129, 5.124, 2.565], [3.168, 0.917, 7.724], [4.451, 4.014, 3.068]], "Ni": [[6.698, 7.975, 3.648], [0.123, 0.692, 3.527], [6.198, 7.184, 9.414], [0.231, 2.028, 1.482], [2.029, 5.05, 0.514], [8.987, 4.729, 4.884], [2.004, 1.509, 9.817], [7.872, 9.471, 9.481], [9.743, 1.136, 8.743], [4.146, 7.949, 0.59], [5.955, 6.106, 1.697], [8.145, 0.409, 1.969], [4.962, 9.83, 3.563], [3.225, 8.289, 2.925], [3.238, 6.517, 8.75], [0.77, 3.179, 3.842], [7.541, 0.36, 4.3], [0.513, 3.584, 9.142], [6.536, 1.547, 0.48], [2.388, 3.184, 1.848], [4.313, 0.454, 9.791], [0.956, 6.94, 8.664], [0.983, 6.531, 5.149], [5.89, 0.68, 7.797], [4.333, 1.312, 5.747], [2.221, 2.88, 6.156], [2.551, 5.29, 6.715], [4.402, 4.204, 0.686], [8.296, 7.74, 1.502], [0.871, 8.277, 3.205], [6.113, 9.15, 1.406], [4.484, 1.771, 1.958], [3.474, 6.047, 2.043], [2.572, 4.873, 4.223], [9.588, 5.759, 0.643], [7.918, 2.547, 5.332], [0.306, 9.48, 0.87], [3.456, 7.423, 5.249], [8.876, 6.961, 3.818], [6.02, 2.852, 6.608], [4.425, 8.442, 7.797], [0.787, 5.543, 2.779], [5.801, 6.61, 6.034], [6.652, 4.753, 9.362], [7.537, 4.6, 6.933], [5.634, 9.055, 5.686], [4.905, 5.014, 7.762], [2.859, 3.479, 8.521], [5.812, 2.202, 4.065], [3.108, 2.206, 3.951], [6.586, 4.411, 4.432], [0.964, 0.719, 6.584], [5.136, 2.721, 8.809], [8.39, 6.524, 8.609], [4.413, 4.166, 5.462], [1.966, 8.308, 6.842], [8.422, 3.56, 0.658], [9.545, 8.788, 7.912], [0.127, 5.247, 7.175], [2.392, 9.709, 4.719], [8.236, 6.801, 6.132], [7.708, 2.538, 8.414], [8.163, 0.632, 6.827], [9.526, 8.838, 5.339]]}}, "structure_relaxed_by_dft": {"cubic_cell_side_angstrom": 9.837, "positions_angstrom": {"B": [[9.458, 7.881, 9.772], [4.91, 6.008, 9.634], [4.135, 3.009, 7.044], [1.369, 1.534, 4.84], [7.63, 5.998, 0.694], [0.499, 4.003, 1.467], [6.609, 6.251, 7.73], [5.001, 7.726, 2.537], [1.719, 5.089, 8.443], [7.223, 6.106, 4.561], [1.432, 2.134, 7.98], [8.446, 1.568, 0.315], [6.38, 1.074, 2.534], [0.211, 7.272, 6.796], [8.712, 8.824, 3.331], [3.688, 9.216, 6.155], [3.699, 2.487, 0.29], [4.092, 9.59, 1.728], [9.358, 1.104, 5.35], [5.938, 9.294, 9.272], [3.899, 6.782, 6.907], [1.022, 4.49, 5.403], [2.169, 6.721, 3.524], [8.588, 4.374, 8.518], [6.396, 1.076, 5.801]], "Cu": [[2.185, 0.599, 2.262], [6.287, 3.493, 1.741], [2.194, 8.978, 9.146], [5.061, 6.053, 3.881], [8.201, 2.67, 2.988], [7.021, 8.402, 7.479], [9.626, 2.854, 6.819], [1.613, 7.389, 1.123], [8.015, 5.15, 2.57], [3.189, 0.946, 7.716], [4.403, 3.953, 3.006]], "Ni": [[6.648, 7.889, 3.7], [0.084, 0.724, 3.524], [6.375, 7.336, 9.492], [0.205, 2.042, 1.468], [1.976, 5.056, 0.53], [8.952, 4.737, 4.874], [2.034, 1.526, 9.825], [7.939, 9.444, 9.49], [9.758, 1.123, 8.782], [4.185, 7.859, 0.605], [5.863, 6.097, 1.613], [8.142, 0.398, 1.964], [4.921, 9.745, 3.57], [3.156, 8.33, 2.846], [3.247, 6.465, 8.742], [0.756, 3.166, 3.859], [7.492, 0.316, 4.292], [0.509, 3.586, 9.121], [6.504, 1.431, 0.436], [2.368, 3.176, 1.846], [4.272, 0.438, 9.774], [0.968, 6.888, 8.674], [0.983, 6.53, 5.141], [5.866, 0.746, 7.775], [4.318, 1.288, 5.73], [2.206, 2.865, 6.149], [2.576, 5.309, 6.653], [4.298, 4.36, 0.613], [8.278, 7.737, 1.54], [0.846, 8.273, 3.206], [6.085, 9.111, 1.48], [4.472, 1.721, 1.96], [3.423, 6.065, 2.118], [2.567, 4.879, 4.195], [9.552, 5.784, 0.659], [7.924, 2.493, 5.277], [0.333, 9.467, 0.889], [3.492, 7.387, 5.05], [8.839, 6.952, 3.828], [6.031, 2.852, 6.572], [4.468, 8.474, 7.909], [0.713, 5.504, 2.815], [5.758, 6.612, 6.036], [6.634, 4.811, 9.3], [7.476, 4.671, 6.879], [5.592, 9.05, 5.713], [4.874, 5.013, 7.654], [2.865, 3.474, 8.507], [5.765, 2.153, 4.046], [3.066, 2.157, 3.945], [6.594, 4.302, 4.409], [1.006, 0.649, 6.644], [5.161, 2.78, 8.819], [8.413, 6.505, 8.536], [4.382, 4.062, 5.407], [2.102, 8.094, 6.845], [8.406, 3.618, 0.652], [9.551, 8.747, 7.914], [0.153, 5.214, 7.13], [2.374, 9.651, 4.751], [8.212, 6.902, 6.119], [7.696, 2.563, 8.424], [8.174, 0.645, 6.839], [9.588, 8.827, 5.33]]}}, "run_times": ["tight r²SCAN relaxation in our DFT code, 6 runs (100 atoms): 19 to 22 s each on 16 vCPUs (AMD EPYC).", "r²SCAN relaxations in our DFT code at a strain of each sign, 17 runs (100 atoms): 32 to 118 s each on 16 vCPUs (AMD EPYC, Intel Xeon)."]}